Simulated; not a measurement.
{"formula": "BaPdBi", "space_group": "P6_3/mmc", "property": "optical response and colour of a metal", "method": {"name": "r²SCAN+rVV10", "program": "dft", "known_error": "In our tests on 21 metals, its reflectance near 633 nm missed the measured one by 4 percentage points in the median, but by 19 to 28 in copper, TiN and AuAl₂, and in an earlier test by 38 in VN."}, "notes": ["The spectrum is that of independent particles, without local fields or spin–orbit coupling. The free electrons' damping isn't calculated, but taken as 0.1 eV. The transitions between bands are smeared by 0.1 eV, and their lifetimes, which would smooth peaks and dips, are left out.", "The lowest plasmon is taken as the first energy at which ε₁ rises through zero with an ε₂ under 2, or under 5 if that zero is sharp. The strongest peak of energy loss can lie far higher."], "structure": {"cell": {"a": 4.7, "c": 9.783}, "sites": [["Ba", "2a", 0, 0, 0], ["Pd", "2c", "1/3", "2/3", 0.25], ["Bi", "2d", "1/3", "2/3", 0.75]], "relaxed_in": "r²SCAN+rVV10", "starting_structure": "a calculated one from the Alexandria database"}, "values": {"unscreened_plasma_energy_of_free_electrons_eV": 3.96, "least_unscreened_plasma_energy_over_polarisations_eV": 1.06, "polarisation_of_plasmon_and_onset": "across c", "lowest_plasmon_eV": 2.73, "interband_onset_eV": null, "width_of_clear_window_above_plasmon_eV": 0.0, "reflectance_percent": {"450 nm": 23, "550 nm": 50, "633 nm": 50, "650 nm": 49}, "permittivity_at_633_nm": {"ε1": -0.66, "ε2": 12}, "dip_in_reflectance": {"wavelength_nm": 420, "reflectance_percent": 18}, "interband_ε2": {"0.5 eV": 6.0, "0.75 eV": 9.0, "1 eV": 23, "1.25 eV": 8.1, "1.5 eV": 5.8, "2 eV": 10, "3 eV": 4.5, "5 eV": 5.4}, "plasmonic_quality_−ε1/ε2_at_633_nm": 0.06, "colour_CIELAB": {"L*": 75, "a*": -9, "b*": 26, "C*": 28}, "sunlight_absorbed_by_an_opaque_piece_percent": 51, "daylight_through_a_10_nm_film_percent": 44, "width_of_hyperbolic_range_eV": 0.36, "absorption_of_a_small_sphere_in_water_um2_per_um3": {"400 to 700 nm": 26, "700 to 1350 nm": 7.4}, "mean_interband_ε2_from_800_to_2500_nm": 11}, "ground_state": {"method": "r²SCAN+rVV10", "program": "dft", "energy_above_hull_meV_per_atom": 6, "magnetic_order": "none"}, "notes_on_the_results": {"notes": ["A reflectance is a flat surface's at normal incidence, and the colour is that of its mirror reflection in daylight. They and ε are means over polarisations. The film is free-standing, and the sunlight is AM1.5G. The sphere is far smaller than the wavelength, and a value for a range is a mean over photon energy. The dip is the lowest clear local minimum from 390 to 750 nm, and its place is only rough.", "The crystal is so anisotropic that the film is calculated from the whole tensor of ε, and not from its mean. The film's value is the daylight that passes through flat grains which are much wider than the wavelength, averaged over all their orientations, for unpolarised light that falls face on. A single crystal 10 nm thick would pass 41 to 51%, depending on its orientation. A film whose grains are far smaller than its thickness would pass 44%, by Bruggeman's effective medium. We haven't tested either model of the grains against a measured film, and grains of a size between them can give a value outside both.", "The free electrons' plasma energy is 3.96 eV (4.8 across c and 1.1 along c). The plasmon is given for light polarised across c, where the crystal conducts best. With the transitions between bands, the lowest plasmon lies at 2.73 eV, where that polarisation's ε₁ rises through zero and ε₂, with the free electrons' part, is 2.4. With such a loss a zero counts only if its width is under a fifth of its energy, and this one's width is 0.44 eV. By axis, the lowest plasmons are: 2.73 eV across c and none under 8 eV (a zero at 0.28 eV is too damped) along c.", "Up to 8 eV, the mean ε₂ of the transitions between bands has local peaks of 25 at 1.0 eV, 13 at 1.9 eV, 9.6 at 3.7 eV and 5.8 at 6.3 eV. For light polarised across c, the ε₂ of the transitions between bands is already over 1 at 0.3 eV, the lowest energy that is looked at, so no onset is given. It is over 1 at the plasmon, so no clear window, in which it would stay under 1, opens there.", "At 633 nm, by axis, ε is −5.0 + 12i across c and 7.9 + 11i along c. Depending on the polarisation, it reflects 55% across c and 38% along c, a contrast of 18 points by the unrounded values.", "Between 0.5 and 5 eV, a small sphere of it in water absorbs with its most prominent peak at 2.56 eV, where its cross-section for each volume is 50 μm² per μm³ and ε is −1.9 + 3.3i for the polarisation that absorbs most. By 5 eV that cross-section has risen further, to 64. The sphere's plasmon needs ε₁ near −3.5 and a small ε₂.", "From 0.35 eV to 0.71 eV the crystal is hyperbolic: ε₁ is negative for one polarisation and positive for another, and in both larger in size than ε₂. The loss matters least at 0.47 eV, where ε is −76 + 29i across c and 7.9 + 2.9i along c. Its lower end is set by the positive ε₁, and just beyond it ε is 3.9 + 4.0i along c. Its upper end is set by the negative ε₁, and just beyond it ε is −16 + 16i across c. The next widest such range is from 1.12 to 1.41 eV.", "The remaining notes are on the crystal's structure and ground state.", "The crystal lies 6 meV per atom above another structure of this formula, one built by analogy with a form of BaPdAs, in space group P-6m2."]}, "run_times": {"this_property": ["r²SCAN+rVV10 single point with independent-particle optics (6 atoms, 405 k-points, 115 bands, k·p interpolation between the k-points): 58 s on 4 vCPUs (AMD EPYC)."]}}